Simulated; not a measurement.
{"formula": "K2AtBr", "space_group": "R-3m", "property": "band gap", "method": {"name": "HSE06, without phonons or spin–orbit coupling, but for the values that name the coupling", "program": "dft", "known_error": "We have no test against measurement on compounds of At, and in our tests on ten ionic halides to which it gave 4 to 6 eV, HSE06 was 1.1 to 2.6 eV narrower than the measured band gap."}, "notes": ["The change that spin–orbit coupling makes to the gap is from HSE06 made self-consistent with it.", "The remaining notes are on the crystal's structure and ground state.", "Nearly all the compounds of At from which the hull is built are copies of like elements' compounds, so a missing competing phase is likelier than usual.", "Spin–orbit coupling, left out unless a result names it, is strong in At. In our r²SCAN tests it raised four astatides' formation energies by 0.2 eV per At atom, lowered KAtF₄'s by as much, and narrowed the astatides' gaps by up to 0.9 eV."], "values": {"band_gap_eV": 4.06, "gap_type": "direct", "valence_top_at": "Γ", "conduction_bottom_at": "Γ", "least_direct_gap_eV": 4.06, "band_gap_with_spin_orbit_eV": 3.15, "least_direct_gap_with_spin_orbit_eV": 3.15}, "structure": {"cell": {"a": 4.84, "c": 23.853}, "sites": [["K", "6c", 0, 0, 0.2417], ["At", "3a", 0, 0, 0], ["Br", "3b", 0, 0, 0.5]], "relaxed_in": "r²SCAN+rVV10", "starting_structure": "a guess, made by putting other elements into another crystal's structure, with its cell estimated from like compounds, by learned potentials and a fit to DFT's volumes"}, "ground_state": {"method": "r²SCAN+rVV10", "program": "dft", "energy_above_hull_meV_per_atom": 11, "band_gap_eV": 3.63, "band_gap_with_spin_orbit_eV": 2.79, "magnetic_order": "none"}, "run_times": {"this_property": ["HSE06 single point, 2 runs (4 atoms): 6 s (32 k-points) and 6 s (25 k-points) on 16 vCPUs (Intel Xeon).", "HSE06+SOC single point (4 atoms, 25 k-points): 31 s on 16 vCPUs (Intel Xeon).", "Together these used 11 vCPU-minutes."]}}